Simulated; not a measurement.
{"formula": "Ca2RhCuN", "space_group": "P4/mmm", "property": "plasma frequency and Fermi velocity", "method": {"name": "r²SCAN", "program": "The DFT code and BoltzTraP2 26.3.1", "known_error": "In our tests on 28 metals, its plasma frequencies missed the measured ones by 13% in the median and were mostly too high, most of all in the magnets Fe and FeSn, at 1.7 and 2.6 times the measured."}, "notes": ["BoltzTraP2 interpolated the bands from 504 irreducible k-points. The sums over the Fermi surface are at 300 K, without spin–orbit coupling. The plasma frequency is Drude's, unscreened. All electrons are taken to have one mean free path λ, which isn't calculated. Correlations that make electrons heavier are left out."], "values": {"plasma_frequency_eV": 4.65, "rms_fermi_velocity_1e5_m_per_s": 6.38, "resistivity_times_mean_free_path_1e-16_ohm_m2": 15.2, "lowest_plasma_frequency_eV": 2.69, "highest_plasma_frequency_eV": 7.1, "resistivity_times_mean_free_path_along_best_axis_1e-16_ohm_m2": 6.8, "resistivity_times_mean_free_path_along_worst_axis_1e-16_ohm_m2": 39.5}, "structure": {"cell": {"a": 4.951, "c": 3.773}, "sites": [["Ca", "2e", 0, 0.5, 0.5], ["Rh", "1a", 0, 0, 0], ["Cu", "1c", 0.5, 0.5, 0], ["N", "1b", 0, 0, 0.5]], "relaxed_in": "r²SCAN", "starting_structure": "a calculated one from the Alexandria database"}, "ground_state": {"method": "r²SCAN", "program": "dft", "energy_above_hull_meV_per_atom": 127, "magnetic_order": "none"}, "notes_on_the_results": {"notes": ["The plasma frequency is 2.69 eV in the ab plane and 7.10 along c, with a root mean square of 4.65. On their own k-mesh, these sums have 0.38 states per eV and atom at the Fermi level.", "The resistivity times λ is 39.5 × 10⁻¹⁶ Ω m² in the ab plane and 6.80 along c, with a harmonic mean of 15.2."]}, "run_times": {"this_property": ["r²SCAN single point with band energies, 4 runs (5 atoms, 448 k-points): from 10 s (bands at 210 k-points) to 16 s (bands at 320 k-points) on 4 vCPUs (Intel Xeon), summing to 54 s.", "r²SCAN single point with band energies (5 atoms, 448 k-points, bands at 504 k-points): 8 s on 16 vCPUs (Intel Xeon).", "BoltzTraP2, band interpolation and Boltzmann transport, 3 runs (5 atoms, 5 bands): from 7 s (90 irreducible k-points) to 10 s (504 irreducible k-points) on 4 vCPUs (AMD EPYC), summing to 24 s.", "Together these used 7.3 vCPU-minutes."]}}